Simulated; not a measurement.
{"formula": "Tb3ONSe2", "space_group": "C2/m", "property": "point defect", "of": {"defect": "Tb vacancy", "site": ["Tb", "4i", 0.1943, 0, 0.675]}, "method": {"name": "HSE06 supercell at one k-point, with the atoms held where r²SCAN left them after a search in PBEsol, and corrected for its size", "program": "VASP 6.6.1, with our DFT code for the band gap and the permittivities, and pydefect 0.10.1 for the correction"}, "notes": ["At a charge of −1 or above, the vacancy's holes can bond the anions around it in many ways. So further starting structures brought those anions together, or moved one towards the empty site. The most promising new structures, if any, were also relaxed in r²SCAN, and count where it finds them clearly lower. A still lower one isn't ruled out. A real Tb ion may take a hole itself, and turn tetravalent, so a state or level that has holes on other atoms may not be real.", "Only the nearest neighbours are listed, so longer bonds may be left out.", "The remaining notes are on the crystal's structure and ground state.", "Tb is calculated as trivalent, with its 4f electrons held in the core, so their moment and levels are left out. Its PAW file is pslibrary's, regenerated with an added f projector that was set by agreement with VASP.", "Tb's filled 4f level can really lie above the anions' bands, and narrow the gap greatly.", "The gap in r²SCAN is usually too narrow, unless a real 4f level lies inside it."], "caution": "Some of these results are doubtful; see the notes after them.", "structure": {"cell": {"a": 15.548, "b": 3.914, "c": 9.753, "beta": 98.17}, "sites": [["Tb", "4i", 0.0476, 0, 0.2586], ["Tb", "4i", 0.1943, 0, 0.675], ["Tb", "4i", 0.3926, 0, 0.0555], ["O", "4i", 0.4627, 0, 0.8623], ["N", "4i", 0.0952, 0, 0.811], ["Se", "4i", 0.2141, 0, 0.1497], ["Se", "4i", 0.3702, 0, 0.5289]], "relaxed_in": "r²SCAN", "starting_structure": "a calculated one from the Materials Project"}, "values": {"host_band_gap_eV": 2.94, "stable_charges": null, "transition_levels": [{"charges": "+3/+1", "above_valence_band_eV": 0.44, "below_conduction_band_eV": 2.5}, {"charges": "+1/-2", "above_valence_band_eV": null, "below_conduction_band_eV": null}, {"charges": "-2/-3", "above_valence_band_eV": 1.44, "below_conduction_band_eV": 1.49}]}, "ground_state": {"method": "r²SCAN", "program": "our DFT code", "energy_above_hull_meV_per_atom": 2, "magnetic_order_without_4f_moments": "none"}, "notes_on_the_results": {"notes": ["Charges from +3 to −3 were calculated, in a supercell of 56 atoms whose images lie 9.7 Å apart. There, at one mean-value k-point, away from Γ, VASP relaxed 35 defect structures with PBEsol, and then, with r²SCAN, the best at each charge that the defect held. A relaxation stops, often at its first step in the second functional, once it is predicted to gain under 4 meV more in the first or 8 meV in the second, and that gain is counted. One that runs out of steps may have up to 50 meV left. The size correction (after Kumagai and Oba) uses a static permittivity of 13.0 to 16.6 by axis. Of three sites it is on the one that is lowest at a charge of −3, by 0.64 and 1.51 eV in PBEsol. Its other charges were started only there, and on another site its levels may differ.", "VASP then ran HSE06 on seven of the defect's structures and on the perfect cell, with the atoms held. Those are the states that were stable in r²SCAN or might become so, and the hybrid hasn't tested any other charge. The valence-band top is the perfect cell's highest level, moved by r²SCAN's step from its k-point to the true top, and the gap of 2.9 eV is HSE06's by our DFT code. The 4f electrons of Tb are held in the core, so any band edge, level or trapping that they would bring is left out.", "The study in r²SCAN has these doubts. The closed shell at a charge of −1 came out unstable beside a stable open one, from whose structure it wasn't started. So a lower form or spin of it may have been missed, and its energy and levels aren't settled. That charge may be the lowest in mid-gap, so the energy there isn't settled. The hybrid ran only on its structures, so a level beside a charge of −1 isn't settled here either.", "As the Fermi level rises through the gap, the defect's charge seems to go from +3 to +1, then −2, then −3. (+3/+1) lies 0.44 eV above the valence-band top and 2.50 eV below the conduction-band bottom. It takes more than one electron at once, but there the charge +2 lies 0.06 eV higher, so near that a negative U isn't shown. (+1/−2) isn't settled, and came out 1.37 eV above the valence-band top and 1.57 eV below the conduction-band bottom. It takes more than one electron at once (negative U), and there the charge 0 lies 0.06 eV higher and −1 lies 0.22 eV higher. (−2/−3) lies 1.44 eV above the valence-band top and 1.49 eV below the conduction-band bottom.", "Counting from the valence-band top, the study from r²SCAN's energies, in the same gap, has (+3/+2) at 0.36 eV; (+2/+1) at 0.39 eV; (+1/−2) at 1.24 eV; (−2/−3) at 1.44 eV. Not all of that study's levels are settled.", "At a charge of −3, its nearest N (at first 2.17 Å away) moves about 0.4 Å outwards. At a charge of −2, with one unpaired electron and 74% of the atoms' spin on one N, its nearest N (at first 2.17 Å away) moves about 0.25 Å outwards. At a charge of +1, one Se atom nearby moves 2.4 Å, into the empty site, and then has 1 N at 1.81 Å and 1 Se at 2.67 Å. At a charge of +3, one Se atom nearby moves 3.1 Å, into the empty site, and then has 1 N at 1.72 Å and 1 Se at 2.50 Å.", "HSE06 often makes so wide a gap too narrow, by a few tenths of an eV or, in the widest, by over 2 eV, so levels may lie further from one edge or both than is given, and one just inside the true gap may be missed."], "on_the_method": {"known_error": "This sort of defect wasn't checked systematically, but donors' levels deeper than 0.1 eV were 0.3 eV from measured ones on average, and anion vacancies' 0.5 eV."}}, "run_times": {"this_property": ["Our DFT code, r²SCAN single point (14 atoms, 36 k-points): 11 s on 4 vCPUs (AMD EPYC).", "Our DFT code, HSE06 single point with band energies (14 atoms, 36 k-points, bands at 2 k-points): 2.6 min on 16 vCPUs (AMD EPYC).", "Our DFT code, r²SCAN single point with band energies (14 atoms, 81 k-points, bands at 4 k-points): 24 s on 4 vCPUs (AMD EPYC).", "Our DFT code, r²SCAN DFPT Γ-point phonons, permittivity and Born charges with their ground state (14 atoms, 60 k-points, 768-point k-mesh for the field's response in a reduced basis): 24 min on 16 vCPUs (AMD EPYC).", "pydefect, finite-size charge corrections, 47 runs: 2 to 3 s each on 4 vCPUs, summing to 97 s.", "Its runs, timed or not, include those on the perfect crystal, and the semilocal search for the defect's structures."]}}